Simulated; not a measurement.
{"series": "Capture at the levels of Rh_In in bixbyite In₂O₃", "what_changes": "the charge", "about": "These values are gathered from the members' own records, and the series may have further members that aren't given here. A pair of members is compared in the methods that have both. The methods disagree on it if two put it in opposite orders, each by more than any stated margin, and it's otherwise too close to tell if one is within that margin. Signs are counted likewise. A percentage is null where the mean size is within the margin. Agreement between methods doesn't show that they're right.", "quantities": [{"quantity": "the level above the valence band, in eV", "methods_and_checks": ["DFT, in supercells of 120 to 224 sites, with the screened hybrid HSE06, r²SCAN with 1/ε∞ of exact exchange (DD-r²SCAN), the middle-range hybrid HISS and plain r²SCAN. Each has its own band edges and its own curves, along the line between the two charges' minima. A small v is a vacancy. HSE06's levels passed their lab check, missing 55 measured ones, mostly in Si, Ge and GaN, by 0.13 eV on average (10% of the gap), while HISS's and r²SCAN's failed it. HSE06's differences within a host missed by 0.14 eV, nearly their own mean size, its only three in oxides were about 0.4 eV too shallow, and no gate oxide or silicon nitride was checked."], "members": [{"member": "(+2/+1)", "note": "It lies on site 1 of In's 2 kinds (6 O at a mean 2.18 Å in the crystal). Its own record has further notes.", "HSE06": 0.46, "DD-r²SCAN": 0.84, "HISS": 0.6, "r²SCAN": 0.14}, {"member": "(+1/0)", "note": "It lies on site 1 of In's 2 kinds (6 O at a mean 2.18 Å in the crystal).", "HSE06": 1.4, "DD-r²SCAN": 1.83, "HISS": 1.67, "r²SCAN": 0.96}], "agreement": {"margin": 0.03, "all methods": {"on_each_member's_sign": {"disagree": 0}, "on_each_pair's_order": {"disagree": 0}}, "DD-r²SCAN against HSE06": {"on_each_member's_sign": {"disagree": 0}, "on_each_pair's_order": {"disagree": 0}, "mean_difference": 0.405, "mean_absolute_difference_as_percent_of_the_mean_size": 43.5, "mean_absolute_difference_in_changes_between_members_as_percent_of_their_mean_size": 5.3}, "HISS against HSE06": {"on_each_member's_sign": {"disagree": 0}, "on_each_pair's_order": {"disagree": 0}, "mean_difference": 0.205, "mean_absolute_difference_as_percent_of_the_mean_size": 22.0, "mean_absolute_difference_in_changes_between_members_as_percent_of_their_mean_size": 13.8}, "r²SCAN against HSE06": {"on_each_member's_sign": {"disagree": 0}, "on_each_pair's_order": {"disagree": 0}, "mean_difference": -0.38, "mean_absolute_difference_as_percent_of_the_mean_size": 40.9, "mean_absolute_difference_in_changes_between_members_as_percent_of_their_mean_size": 12.8}}}, {"quantity": "the mean of the two charges' relaxation energies, in eV", "methods_and_checks": ["DFT, in supercells of 120 to 224 sites, with the screened hybrid HSE06, r²SCAN with 1/ε∞ of exact exchange (DD-r²SCAN), the middle-range hybrid HISS and plain r²SCAN. Each has its own band edges and its own curves, along the line between the two charges' minima. A small v is a vacancy. These missed their lab check: 20 in HSE06, mostly in GaN, were too large by 0.17 eV on average (53% of their mean), as an offset and not a factor, though changes within a host were good to 28%."], "members": [{"member": "(+2/+1)", "note": "It lies on site 1 of In's 2 kinds (6 O at a mean 2.18 Å in the crystal). Its own record has further notes.", "HSE06": 0.76, "DD-r²SCAN": 0.82, "HISS": 0.91, "r²SCAN": 0.52}, {"member": "(+1/0)", "note": "It lies on site 1 of In's 2 kinds (6 O at a mean 2.18 Å in the crystal).", "HSE06": 0.68, "DD-r²SCAN": 0.72, "HISS": 0.77, "r²SCAN": 0.58}], "agreement": {"margin": 0.03, "all methods": {"on_each_member's_sign": {"disagree": 0}, "on_each_pair's_order": {"agree": 0}}, "DD-r²SCAN against HSE06": {"on_each_member's_sign": {"disagree": 0}, "on_each_pair's_order": {"disagree": 0}, "mean_difference": 0.05, "mean_absolute_difference_as_percent_of_the_mean_size": 6.9, "mean_absolute_difference_in_changes_between_members_as_percent_of_their_mean_size": 25.0}, "HISS against HSE06": {"on_each_member's_sign": {"disagree": 0}, "on_each_pair's_order": {"disagree": 0}, "mean_difference": 0.12, "mean_absolute_difference_as_percent_of_the_mean_size": 16.7, "mean_absolute_difference_in_changes_between_members_as_percent_of_their_mean_size": 75.0}, "r²SCAN against HSE06": {"on_each_member's_sign": {"disagree": 0}, "on_each_pair's_order": {"agree": 0}, "mean_difference": -0.17, "mean_absolute_difference_as_percent_of_the_mean_size": 23.6, "mean_absolute_difference_in_changes_between_members_as_percent_of_their_mean_size": 175.0}}}, {"quantity": "the classical barrier to capturing an electron, in eV, where the level is in the gap and the curves give one under 2.5", "methods_and_checks": ["DFT, in supercells of 120 to 224 sites, with the screened hybrid HSE06, r²SCAN with 1/ε∞ of exact exchange (DD-r²SCAN), the middle-range hybrid HISS and plain r²SCAN. Each has its own band edges and its own curves, along the line between the two charges' minima. A small v is a vacancy. These missed their lab check: half of 16 in HSE06 were 0.12 to 2.3 eV where the measured activation energy is under 0.09, so a high one doesn't show that the real capture is slow."], "members": [{"member": "(+2/+1)", "note": "It lies on site 1 of In's 2 kinds (6 O at a mean 2.18 Å in the crystal). Its own record has further notes. HSE06's, HISS's and r²SCAN's rest on an extended curve."}, {"member": "(+1/0)", "note": "It lies on site 1 of In's 2 kinds (6 O at a mean 2.18 Å in the crystal).", "r²SCAN": 0.0}]}, {"quantity": "the classical barrier to capturing a hole, in eV, where the level is in the gap and the curves give one under 2.5", "methods_and_checks": ["DFT, in supercells of 120 to 224 sites, with the screened hybrid HSE06, r²SCAN with 1/ε∞ of exact exchange (DD-r²SCAN), the middle-range hybrid HISS and plain r²SCAN. Each has its own band edges and its own curves, along the line between the two charges' minima. A small v is a vacancy. These missed their lab check: half of 16 in HSE06 were 0.12 to 2.3 eV where the measured activation energy is under 0.09, so a high one doesn't show that the real capture is slow."], "members": [{"member": "(+2/+1)", "note": "It lies on site 1 of In's 2 kinds (6 O at a mean 2.18 Å in the crystal). Its own record has further notes. HSE06's, DD-r²SCAN's and HISS's rest on an extended curve.", "HSE06": 0.02, "DD-r²SCAN": 0.0, "HISS": 0.02, "r²SCAN": 0.07}, {"member": "(+1/0)", "note": "It lies on site 1 of In's 2 kinds (6 O at a mean 2.18 Å in the crystal)."}]}]}